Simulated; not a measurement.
{"formula": "CoNbTe2", "space_group": "P2_1/c", "property": "band gap", "method": {"name": "HSE06, without phonons or spin–orbit coupling", "program": "dft", "known_error": "In our tests on 44 magnetic insulators of 3d metals, HSE06 missed the measured gap, mostly an edge of absorption, by 0.7 eV on average, and was usually too wide."}, "notes": ["Spin–orbit coupling, which is left out, may narrow or close this gap.", "In our tests on 257 tellurides, it took 0.2 eV off the gap in the median, and up to 0.6.", "HSE06's band edges were sought on its k-mesh, at points where the ground state's bands lie at or near their edges, and where its own levels pointed to a narrower gap. So a place that symmetry doesn't fix is usually taken from those bands, and is only rough.", "HSE06 can open a false gap in a magnetic chalcogenide, pnictide or intermetallic compound of V, Cr, Fe, Co or Ni that is really a metal, or make a real gap far too wide: in one of our tests three times the measured one.", "HSE06 with spin–orbit coupling isn't set up here for magnets.", "Coordinates of k are in the reciprocal axes of the conventional cell.", "The remaining notes are on the crystal's structure and ground state.", "A real form can lie above another if it is made at high pressure or temperature. DFT can also misrank two forms, as r²SCAN puts rutile above anatase, and hcp Co above bcc.", "r²SCAN+rVV10 can give a metal moments that are too large, or that the real one lacks, and can choose the wrong order."], "caution": "Some of these results are doubtful; see the notes after them.", "values": {"band_gap_eV": 0.08, "gap_type": "indirect", "valence_top_at": "near k = (0.4, 0.25, −0.27)", "conduction_bottom_at": "zone-boundary point k = (0.5, 0.5, 0)", "least_direct_gap_eV": 0.33, "least_direct_gap_at": "near k = (0.4, 0.46, 0)", "band_gap_with_spin_orbit_eV": null}, "structure": {"cell": {"a": 8.267, "b": 6.293, "c": 7.872, "beta": 117.22}, "sites": [["Co", "4e", 0.1122, 0.1487, 0.0575], ["Nb", "4e", 0.0139, 0.5166, 0.8052], ["Te", "4e", 0.2239, 0.7438, 0.634], ["Te", "4e", 0.3167, 0.2489, 0.9085]], "relaxed_in": "r²SCAN+rVV10", "starting_structure": "a measured one from the Crystallography Open Database"}, "ground_state": {"method": "r²SCAN+rVV10", "program": "dft", "energy_above_hull_meV_per_atom": 76, "band_gap_eV": 0.0, "band_gap_with_spin_orbit_eV": 0.0, "magnetic_order": "antiferromagnetic"}, "notes_on_the_results": {"notes": ["HSE06's state is the lower of two that were found with the d or f orbitals filled differently, by 20 meV per atom.", "The remaining notes are on the crystal's structure and ground state.", "The crystal lies 76 meV per atom above another structure of this formula, one built by analogy with a form of CoTaTe₂, in space group P3m1."]}, "run_times": {"this_property": ["HSE06 single point with band energies, 6 runs (16 atoms, 60 k-points, spin-polarised): from 33 min (bands at 10 k-points) to 41 min (bands at 21 k-points) on 32 vCPUs (AMD EPYC), summing to 3.8 h.", "PBEsol+U single point, 8 runs (16 atoms, 8 k-points, spin-polarised): 16 to 28 s each on 4 vCPUs (AMD EPYC), summing to 2.5 min.", "PBEsol+U search for the lowest filling of the orbitals (16 atoms, 8 k-points, spin-polarised, light settings): 3.4 min on 4 vCPUs (AMD EPYC).", "Together these used 123 vCPU-hours."]}}